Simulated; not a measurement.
{"material": "amorphous SiO₂/largely crystalline HfO₂ with an oxide layer of 50% Ba and 50% Nd", "family": "dipole layers between amorphous silica and largely crystalline hafnia", "design": {"dopant": "Ba", "codopant": "Nd", "share": 50}, "added_cations_1e14_per_cm2": {"Ba": 3.63, "Nd": 3.63}, "method": "Learned potentials made this structure. NEP89 quenched the two films, and PET-MAD relaxed them, and then, with every mass set to 25 u, melted the middle of the stack at 5000 K, held it at 3200 K for 4.5 ps, cooled it to 1400 K in 9 ps and then to 100 K, and relaxed it. r²SCAN in our DFT code at 500 eV (PAW, Γ point, dipole correction) then relaxed it for up to 12 steps, towards 0.12 eV/Å. Atoms tagged 0 stayed where the potentials put them, and those tagged 2 moved as one body. The undoped stacks' and crystalline oxides' values were calculated beforehand in our DFT code, with the same PAW files. A threshold shift is the vacuum step of a blank, which is the same stack with a layer of HfO₂, less this stack's. The learned potential is poor for open 4f shells, so it melted La in place of Nd, and only the DFT relaxation tells the two apart. There Nd is trivalent, with its 4f electrons held in the core, so their levels are left out of the gap.", "check_against_measurements": "This method missed its check: for six elements, differences between mean shifts were 0.32 V off, where 0.25 was allowed and predicting no change gives 0.44. That supports a large change's direction, and not its size. The other quantities are unchecked. No measured shift was compared for Ba. No measured shift was compared for Nd.", "limits": "There is no silicon channel, gate metal or fixed charge, and the layer was put at the interface by hand. The potentials have no explicit long-range electrostatics. PET-MAD's energies favour large dipoles more than r²SCAN's do, so it probably exaggerates differences between layers. The slab's free faces can set its gap. The melt's height is fixed by an assumed volume for each oxide, which the added thickness mostly repeats.", "note": "This is one small glass. Its step scatters from glass to glass by 0.6 to 1.2 V, depending on the layer, so only the mean of many is a prediction. A state's shares are as our DFT code divides it among the atoms, and another division would give other shares.", "caution": "Some of these results are doubtful; see the notes after them.", "zero_of_the_shifts": "The blank only adds HfO₂ to HfO₂, which should shift nothing, yet its vacuum step lies 0.26 ± 0.05 V from that of the stack with no layer, for an unknown cause. So the zero of these shifts is unsure by about that much, and those from the blank were mostly more negative than the measured ones.", "threshold_shift_of_all_cells_V": {"mean": -1.04, "standard_error": 0.076, "cells": 128, "mean_from_the_stack_with_no_layer": -0.775}, "r2SCAN": {"vacuum_step_hafnia_less_silica_eV": 0.38, "slab_gap_eV": 3.275, "highest_filled_state_shares": {"O": 0.94, "Si": 0.0, "Hf": 0.04, "Ba": 0.02, "Nd": 0.0}, "lowest_empty_state_shares": {"O": 0.56, "Si": 0.1, "Hf": 0.01, "Ba": 0.23, "Nd": 0.1}, "threshold_shift_V": -1.951, "largest_force_left_eV_per_angstrom": 0.118, "dopants": {"Ba": {"effective_coordination_number": 5.18, "oxygen_bond_angstrom": 2.688, "share_of_its_oxygens_on_Si": 0.48, "share_of_its_oxygens_on_Hf": 0.48}, "Nd": {"effective_coordination_number": 5.25, "oxygen_bond_angstrom": 2.37, "share_of_its_oxygens_on_Si": 0.33, "share_of_its_oxygens_on_Hf": 0.67}}, "Si_O_Si_bridges": 44, "oxygens_on_one_Si": 8, "O_O_bonds": 0}, "structure_from_the_learned_potentials": {"cell_angstrom": [10.5, 10.5, 30.0], "elements": "O Si Si O O Si Si O O Si O O O O O O Si Si O O O O O Si O O O O O Si O O Si Si Si O O O O O Si O Si O O Si O Si O O O O O O Si Si Si O Si O Si O O O O O Si Si Si O O O O O O O Hf O O Hf Hf O Hf O Hf O O Hf O O O Hf O O Hf O Hf O O Hf O O O O Hf O O O Hf Hf O O O Hf O Hf O Hf O O O Hf O Hf O Hf O O O Hf O O Hf O O Hf O Hf O O O Hf O O Ba Ba O O Ba Nd O O O O O Nd O Nd Nd Ba O O", "tags": "011101101001001000001100111100000101100011010011010001100011010011011000122121121211212112122221111211222212211222212111211221121211122122112122111111111111111111", "positions_angstrom": [[3.617, 1.126, 7.593], [9.758, 8.972, 13.651], [7.149, 0.209, 13.276], [9.148, 1.188, 10.538], [2.63, 7.328, 5.766], [9.592, 2.552, 9.607], [2.073, 0.919, 11.271], [6.095, 4.151, 6.003], [6.88, 6.521, 13.486], [1.507, 3.139, 6.389], [9.418, 0.23, 6.22], [1.807, 7.965, 10.276], [2.141, 4.634, 6.15], [0.182, 6.115, 6.212], [8.854, 4.032, 9.982], [10.441, 2.784, 6.057], [6.279, 2.517, 6.193], [1.749, 6.162, 6.542], [7.219, 9.412, 7.072], [8.988, 1.961, 8.143], [3.187, 10.466, 11.982], [7.118, 0.31, 14.863], [2.459, 2.173, 5.492], [8.832, 9.543, 7.173], [6.101, 2.778, 10.333], [0.438, 8.205, 12.733], [8.172, 6.274, 11.137], [9.724, 8.724, 10.686], [9.32, 8.074, 6.776], [2.61, 7.685, 8.862], [4.846, 8.746, 6.533], [6.202, 2.205, 7.792], [6.778, 5.261, 6.994], [6.905, 5.832, 12.052], [9.443, 6.507, 7.148], [0.961, 0.065, 10.431], [7.136, 1.74, 12.607], [1.699, 2.822, 7.984], [9.465, 6.393, 8.78], [7.808, 2.2, 5.742], [0.432, 7.751, 11.155], [5.667, 6.182, 11.012], [3.26, 8.761, 6.309], [0.154, 6.102, 11.012], [5.09, 1.649, 5.477], [9.194, 1.832, 6.518], [2.947, 1.748, 10.135], [4.366, 9.459, 12.521], [9.324, 9.931, 8.671], [0.502, 2.943, 10.238], [3.969, 6.852, 9.175], [2.619, 8.9, 7.787], [6.53, 4.688, 8.493], [8.621, 9.944, 12.919], [6.097, 2.897, 11.978], [3.077, 2.262, 8.62], [6.088, 8.315, 7.439], [6.265, 6.781, 6.949], [9.272, 5.607, 10.175], [0.112, 9.926, 14.662], [3.602, 1.123, 5.962], [1.54, 1.81, 12.501], [8.343, 5.433, 6.649], [1.749, 6.509, 8.15], [4.429, 8.353, 11.313], [5.908, 10.008, 12.514], [5.746, 3.326, 8.87], [9.881, 10.257, 10.126], [5.124, 7.47, 10.175], [5.972, 8.356, 9.072], [3.092, 10.142, 5.459], [4.138, 3.494, 8.72], [3.822, 7.851, 18.682], [0.262, 7.924, 22.517], [0.31, 9.675, 24.472], [6.52, 8.052, 18.718], [1.676, 9.673, 22.997], [4.162, 9.666, 20.581], [1.296, 4.346, 18.791], [6.925, 2.667, 23.016], [0.103, 8.1, 20.455], [5.514, 0.922, 22.527], [7.882, 2.907, 19.184], [4.361, 2.608, 20.17], [9.517, 4.418, 24.108], [1.525, 9.662, 20.882], [8.369, 9.671, 24.537], [0.183, 4.244, 20.404], [1.729, 6.218, 16.991], [8.036, 4.416, 22.729], [1.1, 6.184, 20.71], [6.925, 6.168, 23.015], [3.112, 9.672, 24.532], [8.371, 6.171, 24.537], [1.676, 2.672, 22.994], [8.931, 7.574, 19.523], [5.177, 7.853, 20.385], [6.764, 2.694, 20.899], [2.41, 9.651, 16.685], [6.928, 9.669, 23.011], [9.069, 9.617, 17.494], [4.385, 0.419, 18.449], [5.555, 2.667, 24.488], [5.509, 4.416, 22.529], [1.675, 6.174, 22.997], [2.791, 7.924, 22.713], [6.589, 6.201, 20.682], [8.04, 7.919, 22.724], [9.515, 7.92, 24.107], [5.153, 4.517, 20.301], [3.962, 6.219, 20.696], [5.511, 7.912, 22.529], [8.37, 2.666, 24.541], [9.517, 0.92, 24.106], [5.556, 6.165, 24.488], [2.819, 9.707, 18.944], [0.26, 4.422, 22.516], [5.39, 0.872, 20.261], [1.482, 0.771, 18.767], [6.704, 9.614, 20.875], [0.312, 2.673, 24.473], [2.539, 6.158, 18.909], [9.57, 2.43, 20.171], [4.258, 4.421, 24.11], [5.554, 9.669, 24.478], [8.053, 6.221, 15.188], [3.98, 4.852, 18.615], [2.793, 0.921, 22.711], [1.263, 8.123, 18.852], [4.258, 7.92, 24.11], [0.694, 2.118, 15.604], [7.118, 0.92, 18.913], [0.439, 0.962, 20.417], [2.789, 4.425, 22.713], [0.311, 6.171, 24.474], [7.951, 9.492, 19.207], [0.264, 0.927, 22.515], [4.26, 0.92, 24.108], [1.466, 2.684, 20.942], [9.034, 4.783, 19.345], [8.042, 0.919, 22.721], [7.63, 6.212, 18.537], [3.113, 2.672, 24.524], [3.112, 6.174, 24.529], [3.158, 2.607, 17.942], [4.979, 8.396, 16.371], [8.764, 2.788, 17.348], [7.028, 4.224, 12.278], [2.708, 4.2, 11.265], [9.012, 0.904, 16.185], [4.616, 3.053, 12.5], [9.145, 7.856, 14.639], [9.189, 6.312, 17.007], [6.69, 6.338, 16.611], [9.535, 9.931, 20.367], [0.436, 8.11, 16.69], [3.916, 9.129, 14.011], [2.148, 0.483, 14.77], [10.488, 4.311, 16.77], [9.652, 2.914, 12.882], [9.111, 4.624, 14.777], [6.565, 4.406, 18.763]]}, "structure_after_r2SCAN": {"cell_angstrom": [10.5, 10.5, 30.0], "elements": "O Si Si O O Si Si O O Si O O O O O O Si Si O O O O O Si O O O O O Si O O Si Si Si O O O O O Si O Si O O Si O Si O O O O O O Si Si Si O Si O Si O O O O O Si Si Si O O O O O O O Hf O O Hf Hf O Hf O Hf O O Hf O O O Hf O O Hf O Hf O O Hf O O O O Hf O O O Hf Hf O O O Hf O Hf O Hf O O O Hf O Hf O Hf O O O Hf O O Hf O O Hf O Hf O O O Hf O O Ba Ba O O Ba Nd O O O O O Nd O Nd Nd Ba O O", "tags": "011101101001001000001100111100000101100011010011010001100011010011011000122121121211212112122221111211222212211222212111211221121211122122112122111111111111111111", "positions_angstrom": [[3.617, 1.126, 7.593], [9.72, 8.963, 13.514], [7.208, 0.204, 13.174], [9.13, 1.165, 10.524], [2.63, 7.328, 5.766], [9.591, 2.528, 9.619], [2.092, 0.868, 11.219], [6.095, 4.151, 6.003], [6.761, 6.549, 13.375], [1.507, 3.139, 6.389], [9.418, 0.23, 6.22], [1.828, 7.98, 10.264], [2.141, 4.634, 6.15], [0.182, 6.115, 6.212], [8.875, 4.02, 9.937], [10.441, 2.784, 6.057], [6.279, 2.517, 6.193], [1.749, 6.162, 6.542], [7.219, 9.412, 7.072], [8.988, 1.961, 8.143], [3.259, 10.396, 11.758], [7.328, 0.356, 14.746], [2.459, 2.173, 5.492], [8.832, 9.543, 7.173], [6.112, 2.755, 10.308], [0.456, 8.196, 12.674], [8.23, 6.241, 11.154], [9.731, 8.673, 10.626], [9.32, 8.074, 6.776], [2.61, 7.685, 8.862], [4.846, 8.746, 6.533], [6.202, 2.205, 7.792], [6.778, 5.261, 6.994], [6.907, 5.796, 11.985], [9.443, 6.507, 7.148], [0.945, 0.043, 10.408], [7.16, 1.711, 12.501], [1.699, 2.822, 7.984], [9.465, 6.393, 8.78], [7.808, 2.2, 5.742], [0.45, 7.726, 11.111], [5.728, 6.095, 10.872], [3.26, 8.761, 6.309], [0.205, 6.076, 10.962], [5.09, 1.649, 5.477], [9.194, 1.832, 6.518], [2.934, 1.756, 10.118], [4.381, 9.456, 12.461], [9.324, 9.931, 8.671], [0.506, 2.894, 10.25], [3.969, 6.852, 9.175], [2.619, 8.9, 7.787], [6.53, 4.688, 8.493], [8.623, 9.906, 12.706], [6.114, 2.868, 11.945], [3.077, 2.262, 8.62], [6.088, 8.315, 7.439], [6.265, 6.781, 6.949], [9.307, 5.579, 10.168], [0.037, 9.934, 14.524], [3.602, 1.123, 5.962], [1.616, 1.718, 12.494], [8.343, 5.433, 6.649], [1.749, 6.509, 8.15], [4.507, 8.248, 11.365], [5.916, 9.993, 12.526], [5.746, 3.326, 8.87], [9.865, 10.234, 10.131], [5.147, 7.427, 10.156], [5.972, 8.356, 9.072], [3.092, 10.142, 5.459], [4.138, 3.494, 8.72], [3.703, 7.812, 18.412], [0.175, 7.879, 22.205], [0.223, 9.63, 24.16], [6.413, 8.007, 18.422], [1.589, 9.628, 22.685], [4.063, 9.631, 20.285], [1.217, 4.283, 18.5], [6.838, 2.621, 22.703], [-0.0, 8.053, 20.165], [5.427, 0.876, 22.215], [7.779, 2.853, 18.874], [4.261, 2.564, 19.87], [9.43, 4.372, 23.795], [1.44, 9.617, 20.556], [8.282, 9.626, 24.225], [0.094, 4.177, 20.114], [1.643, 6.152, 16.684], [7.949, 4.371, 22.417], [1.011, 6.127, 20.401], [6.838, 6.122, 22.703], [3.025, 9.626, 24.219], [8.284, 6.126, 24.225], [1.589, 2.627, 22.682], [8.808, 7.508, 19.3], [5.071, 7.82, 20.096], [6.668, 2.633, 20.581], [2.288, 9.534, 16.46], [6.841, 9.623, 22.699], [9.07, 9.495, 17.278], [4.266, 0.384, 18.153], [5.468, 2.622, 24.176], [5.422, 4.371, 22.217], [1.588, 6.128, 22.685], [2.704, 7.878, 22.401], [6.499, 6.154, 20.359], [7.953, 7.873, 22.412], [9.428, 7.874, 23.795], [5.048, 4.462, 20.006], [3.867, 6.173, 20.402], [5.424, 7.867, 22.216], [8.283, 2.621, 24.228], [9.43, 0.875, 23.794], [5.469, 6.12, 24.176], [2.697, 9.664, 18.672], [0.173, 4.377, 22.204], [5.303, 0.825, 19.947], [1.342, 0.722, 18.439], [6.598, 9.57, 20.568], [0.225, 2.627, 24.161], [2.424, 6.102, 18.627], [9.481, 2.373, 19.825], [4.171, 4.375, 23.797], [5.468, 9.624, 24.166], [8.028, 6.197, 15.014], [3.888, 4.828, 18.302], [2.706, 0.876, 22.399], [1.152, 8.052, 18.558], [4.171, 7.874, 23.797], [0.633, 2.138, 15.414], [7.056, 0.855, 18.599], [0.333, 0.911, 20.12], [2.702, 4.38, 22.401], [0.224, 6.126, 24.162], [7.861, 9.423, 18.934], [0.177, 0.881, 22.203], [4.173, 0.874, 23.796], [1.368, 2.628, 20.624], [8.956, 4.721, 19.03], [7.955, 0.874, 22.408], [7.526, 6.146, 18.32], [3.026, 2.627, 24.212], [3.026, 6.129, 24.216], [3.072, 2.584, 17.644], [4.856, 8.184, 16.174], [8.638, 2.818, 17.025], [7.021, 4.2, 12.247], [2.682, 4.111, 11.427], [9.123, 0.862, 16.115], [4.639, 2.977, 12.492], [9.077, 7.852, 14.462], [9.14, 6.304, 16.771], [6.626, 6.218, 16.388], [9.436, 9.874, 20.093], [0.347, 8.044, 16.44], [3.826, 9.212, 13.929], [2.082, 0.398, 14.684], [10.381, 4.315, 16.579], [9.686, 2.79, 12.953], [9.153, 4.672, 14.52], [6.46, 4.345, 18.482]]}, "notes_on_the_results": {"known_limit": "Where our DFT code holds a lanthanide's 4f shell in the core, it uses pslibrary's PAW files with an added f projector. That projector was set by agreement with VASP, so a repeat in VASP isn't wholly independent. "}, "run_times": ["melt and quench of 2 cells with the learned potential PET-MAD, 64 runs (162 atoms): 2,136 to 4,537 s each on 4 vCPUs (AMD EPYC, Intel Xeon).", "r²SCAN relaxation in our DFT code, 128 runs (162 atoms): 134 to 1,223 s each on 16 vCPUs (AMD EPYC, Intel Xeon).", "HSE06 single point in our DFT code, 4 runs (162 atoms): 414 to 756 s each on 16 vCPUs (AMD EPYC, Intel Xeon)."]}